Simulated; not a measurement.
{"formula": "La2MgRuO6", "space_group": "R-3", "property": "Raman spectrum", "method": {"name": "harmonic modes at Γ, from force constants by displacements in r²SCAN", "program": "The DFT code, with our own scripts for the modes and their symmetries", "known_error": "In our tests on 11 magnets with a gap, ten of them with a U, half of 62 measured Raman lines were met within 1.2%, and nine in ten within 3.8%."}, "notes": ["Only a few kinds of bond are examined in naming a mode's motion, so it may also stretch others.", "Scattering by magnons is left out.", "The remaining notes are on the crystal's structure and ground state.", "r²SCAN can choose the wrong magnetic order, or give one to a crystal that really has none."], "caution": "The crystal's structure or ground state is in some doubt; see the notes after the results.", "structure": {"cell": {"a": 5.667, "c": 13.215}, "sites": [["La", "6c", 0, 0, 0.2521], ["Mg", "3a", 0, 0, 0], ["Ru", "3b", 0, 0, 0.5], ["O", "18f", 0.0034, 0.4265, 0.2484]], "relaxed_in": "r²SCAN", "starting_structure": "a calculated one, made by putting other elements into a structure from the Materials Project or the Crystallography Open Database and relaxing it with the learned potential PET-OMat"}, "values": {"lines_allowed_by_symmetry": 8, "strongest_line_cm-1": null, "strongest_line_percent_of_area": null, "strongest_line_efficiency_1e-9_per_cm_per_sr": null, "total_efficiency_1e-9_per_cm_per_sr": null, "lines": [{"frequency_cm-1": 70, "symmetry": "Eg", "kinetic_energy_and_motion": "O 70%, La 30%"}, {"frequency_cm-1": 106, "symmetry": "Ag", "kinetic_energy_and_motion": "La 98%"}, {"frequency_cm-1": 170, "symmetry": "Eg", "kinetic_energy_and_motion": "La 70%, O 30%"}, {"frequency_cm-1": 304, "symmetry": "Ag", "kinetic_energy_and_motion": "O 100%"}, {"frequency_cm-1": 335, "symmetry": "Ag", "kinetic_energy_and_motion": "O 98%"}, {"frequency_cm-1": 407, "symmetry": "Eg", "kinetic_energy_and_motion": "O 100%"}, {"frequency_cm-1": 495, "symmetry": "Eg", "kinetic_energy_and_motion": "O 100%; stretches Ru–O and Mg–O"}, {"frequency_cm-1": 711, "symmetry": "Ag", "kinetic_energy_and_motion": "O 100%; stretches Ru–O and Mg–O"}], "optical_modes_by_where_symmetry_allows_them": {"Raman": "4Ag + 4Eg", "infrared": "5Au + 5Eu"}}, "ground_state": {"method": "r²SCAN", "program": "dft", "energy_above_hull_meV_per_atom": 7, "magnetic_order": "ferromagnetic"}, "notes_on_the_results": {"notes": ["The lines' areas aren't calculated. The DFT code gives a magnet's only in a GGA, and in PBEsol without a U this one has no gap, or almost none.", "A separate calculation of its harmonic spectrum, by frozen waves, found no imaginary mode at its own wavevectors.", "The remaining notes are on the crystal's structure and ground state.", "The crystal lies 7 meV per atom above another structure of this formula, one from our own calculations in space group P2_1/c.", "Without a U, the gap in r²SCAN of a compound with moments on an open d shell can be several times too narrow.", "The ground state leaves out spin–orbit coupling, which is strong on Ru, and can change or remove the moments, and with them the order and any gap."]}, "run_times": {"this_property": ["r²SCAN finite-difference Γ-point phonons with their ground state (10 atoms, 7×7×7 k-mesh, spin-polarised): 2.6 min on 16 vCPUs (AMD EPYC).", "PBEsol single point (10 atoms, 80 k-points, spin-polarised): 8 s on 4 vCPUs (Intel Xeon).", "Together these used 42 vCPU-minutes."]}}